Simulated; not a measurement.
{"formula": "Pd3Ga", "space_group": "I4/mcm", "property": "plasma frequency and Fermi velocity", "method": {"name": "r²SCAN", "program": "The DFT code and BoltzTraP2 26.3.1", "known_error": "In our tests on 28 metals, its plasma frequencies missed the measured ones by 13% in the median and were mostly too high, most of all in the magnets Fe and FeSn, at 1.7 and 2.6 times the measured."}, "notes": ["BoltzTraP2 interpolated the bands from 163 irreducible k-points. The sums over the Fermi surface are at 300 K, without spin–orbit coupling. The plasma frequency is Drude's, unscreened. All electrons are taken to have one mean free path λ, which isn't calculated. Correlations that make electrons heavier are left out."], "structure": {"cell": {"a": 5.368, "c": 8.188}, "sites": [["Pd", "4a", 0, 0, 0.25], ["Pd", "8h", 0.1938, 0.6938, 0], ["Ga", "4b", 0, 0.5, 0.25]], "relaxed_in": "r²SCAN", "starting_structure": "a calculated one from the Alexandria database"}, "values": {"plasma_frequency_eV": 4.41, "rms_fermi_velocity_1e5_m_per_s": 4.68, "resistivity_times_mean_free_path_1e-16_ohm_m2": 12.9, "lowest_plasma_frequency_eV": 4.31, "highest_plasma_frequency_eV": 4.45, "resistivity_times_mean_free_path_along_best_axis_1e-16_ohm_m2": 12.3, "resistivity_times_mean_free_path_along_worst_axis_1e-16_ohm_m2": 14.3}, "ground_state": {"method": "r²SCAN", "program": "dft", "energy_above_hull_meV_per_atom": 15, "magnetic_order": "none"}, "notes_on_the_results": {"notes": ["The plasma frequency is 4.45 eV in the ab plane and 4.31 along c, with a root mean square of 4.41. On their own k-mesh, these sums have 0.50 states per eV and atom at the Fermi level.", "The resistivity times λ is 12.3 × 10⁻¹⁶ Ω m² in the ab plane and 14.3 along c, with a harmonic mean of 12.9."]}, "run_times": {"this_property": ["r²SCAN single point with band energies, 2 runs (8 atoms, 432 k-points): 8 s (bands at 66 k-points) and 11 s (bands at 163 k-points) on 4 vCPUs (AMD EPYC).", "r²SCAN single point with band energies (8 atoms, 432 k-points, bands at 320 k-points): 15 s on 16 vCPUs (AMD EPYC).", "BoltzTraP2, band interpolation and Boltzmann transport, 2 runs (8 atoms, 5 bands): 6 s (66 irreducible k-points) and 7 s (163 irreducible k-points) on 4 vCPUs (AMD EPYC).", "Together these used 6.1 vCPU-minutes."]}}